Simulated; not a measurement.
{"formula": "Bi2O2Te", "space_group": "I4/mmm", "property": "core-level shift in X-ray photoemission", "of": {"line": "O 1s", "reference": "IrO₂, in space group 136"}, "method": {"name": "r²SCAN without spin–orbit coupling, with a core electron taken out of one atom in a supercell of 45 atoms, and the valence electrons relaxed (ΔSCF). Our own script subtracts the reference crystal's result", "program": "VASP 6.6.1, with our DFT code and pydefect 0.10.1 for a charged supercell's images", "known_error": "In our tests on 16 lines of oxides with a gap, 11 shifts were 0.4 to 1.5 eV above the measured ones, by 1.1 on average, and the others, which were Ti's and those of the narrow-gap Bi₂O₂Se, were up to 0.8 below them."}, "notes": ["The hole leaves the supercell charged. The screening part includes a correction of +0.16 eV for its periodic images, with the electrons' permittivity of 10.6 to 14.7 that our DFT code gives in r²SCAN.", "Counted from the valence band's top, as the known error's measurements of such crystals are too, a shift tells as much of that top as of the atom's charge. Counted from the Fermi level, as most spectra are, the line would lie higher by up to that top's real distance from the conduction band. The top is r²SCAN's, whose error differs between kinds of state, so a small shift between two crystals with unlike tops may be the functional's.", "If the valence band's top is mainly of the p states of Te, spin–orbit coupling would raise it, and the shift with it, by tenths of an eV.", "A positive shift is a higher binding energy than the reference's. The initial-state part is from the level's depth in the ground state, and the screening part is positive where the hole is screened less well than in the reference. Satellites, vibrations and surfaces are left out.", "The level's depth is from the crystal's own cell, and the screening part from two runs of the supercell with the same settings, with the hole and without. There the hole's atom is a species of its own, and the others may have softer PAW files.", "The reference was calculated at its measured structure.", "The remaining notes are on the crystal's structure and ground state.", "Without spin–orbit coupling, the gap in r²SCAN of a compound of Pb, Bi or Po can be far wider than the real one, as it is in PbTe and Bi₂Te₃.", "With spin–orbit coupling a gap in r²SCAN is usually too narrow, so it needn't be nearer the real one than the gap without."], "caution": "Some of these results are doubtful; see the notes after them.", "structure": {"cell": {"a": 3.989, "c": 12.79}, "sites": [["Bi", "4e", 0, 0, 0.3458], ["O", "4d", 0, 0.5, 0.25], ["Te", "2a", 0, 0, 0]], "relaxed_in": "r²SCAN", "starting_structure": "a calculated one from the Materials Project"}, "values": {"binding_energy_from_the_valence_band_top_eV": 529.57, "binding_energy_shift_eV": -0.43, "initial_state_part_eV": -0.71, "screening_part_eV": 0.28, "counted_from": "the valence band's top", "reference_counted_from": "the Fermi level"}, "ground_state": {"method": "r²SCAN", "program": "our DFT code", "energy_above_hull_meV_per_atom": 0, "magnetic_order": "none"}, "notes_on_the_results": {"notes": ["In r²SCAN, whose gaps are usually too narrow, the hole pulls an empty level down to the valence band, and 0.1 electrons fall into it. That makes the energy less sure than usual. If a real hole does so too, its line has satellites, and this is the energy of its best screened part."]}, "run_times": {"this_property": ["Our DFT code, r²SCAN DFPT permittivity and Born charges with their ground state (5 atoms, 400 k-points, 1,600-point k-mesh for the density and further k-points of its own for the field's response): 28 s on 16 vCPUs (AMD EPYC).", "pydefect, image-charge correction: 2 s on 4 vCPUs (AMD EPYC).", "Its runs, timed or not, include those on its reference."]}}